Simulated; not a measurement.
{"step": "Ir(EtCp)(chd)* + H* → Ir(chd)* + EtCpH*", "abbreviations": {"EtCpH": "1-ethylcyclopentadiene, C7H10", "EtCp": "ethylcyclopentadienyl, C7H9", "chd": "1,3-cyclohexadiene, C6H8"}, "face": "Ir(100)", "about": "Part of a network of reactions for the thermal atomic layer deposition of Ir on itself. The slab was cut from the crystal at rev-vdW-DF2's lattice (a = 3.859 Å), and is 7.7 Å thick, with its lowest 60% of atoms held. In rev-vdW-DF2 its surface energy is 22% above that of the lowest face that was tried, (111). In rev-vdW-DF2's tests of this slab with Cl, CO and an adatom, a finer k-mesh than the energies' moved an energy of adsorption by up to 0.009 eV (0.5%), a wider cell (where the site was the same) by 0.02 eV (0.9%), and more held layers by 0.06 eV (3.3%), where the percentages are of those energies' mean size. This face is as it was cut. A real clean Ir(100) takes on a denser, nearly hexagonal top layer, which many adsorbates undo, and which wasn't calculated.", "method": "Plane-wave PAW DFT in our DFT code. rev-vdW-DF2 made the structures and vibrations, from starts that learned potentials proposed, and r²SCAN+rVV10, optB88-vdW and RPBE are single points on those structures. optB88-vdW is close kin to rev-vdW-DF2, so their agreement shows little, and RPBE has no dispersion, so it binds large fragments too weakly. A star marks what is adsorbed. Each fragment is alone in its cell on a clean face, where a film that grows is crowded and rough. Energies are electronic, with no zero-point energy unless they say so. The slab is Ir125, with its lowest 75 atoms held, in a cell of 1.86 nm² by 30 Å, with a dipole correction. Its k-mesh is 2×2 shifted for structures and 3×3 shifted for energies, which are extrapolated from a Gaussian smearing of 0.2 eV. Each energy had a search for lower electronic states. rev-vdW-DF2's also tested for a magnet, and the other methods have spin only where it found one. Wavenumbers are with the slab held still, so by the reduced mass the stretch of a bond to one of its atoms is too low, by up to about half where that atom is much the lighter. Reactants and products are each at their lowest found, and apart, from runs that aren't among those timed here. For a metal complex that any cycle doses, a whole silane, H2, O2, O3 and N2O, that is only among the forms in which it lands from the gas. Atoms count as bonded within 1.22 times the sum of their covalent radii plus 0.1 Å, and hollows of different stacking aren't told apart.", "search": "The learned potential PET-MAD began 64 scans, and refined the lowest. Another learned potential climbed from 32 copies of the lowest tops. DFT tried 4 of the lowest paths, and a lower one may exist. Moves between sites and conformers are taken to be faster than the step. One calculator jumped between all these structures, which is the likely cause of any warning on its trajectory's energy.", "known_errors": ["Against 15 barriers of small molecules on Ru, Rh, Ir and NiAl, derived from measurements (three are those of functionals that match molecular beams, one of them RPBE), the mean absolute error was 0.41 eV (46% of the mean size) in rev-vdW-DF2, 0.50 (55%) in r²SCAN+rVV10, 0.35 (39%) in optB88-vdW and 0.16 (18%) in RPBE. On average rev-vdW-DF2 put the 7 from the gas 0.56 eV (77%) too low, the 5 splittings on the surface 0.29 eV (31%) too low and the 3 recombinations 0.28 eV (22%) too high. In rev-vdW-DF2, 29 differences between them of over 0.2 eV (0.87 on average) were 58% off, and 86% had the right sign. So rev-vdW-DF2 missed our pass mark (0.2 eV and 25%, with differences under 50% off and 85% right in sign). RPBE met it. Trends between faces are barely tested. No measured case had a halogen, a precursor or a large ligand, or was on Mo or a silicide.", "In all 26 whole reactions that were checked against tabulated enthalpies (of metal halides, carbonyls and RuO₄), all four methods put the way from the gaseous precursor to the film too far uphill, by a mean 1.6 to 1.9 eV a molecule (47% to 57% of the mean size). Their spread doesn't show this error, and how it's shared among the steps is unknown.", "A random 162 steps were searched again on PET-MAD alone, about three times as hard and from another seed. In rev-vdW-DF2 its top was over 0.1 eV lower (about 14% of a typical barrier) in 24, and that much higher in 11. Only 10 of the lower ones were converged saddles that lead to the products, and those were at most 0.5 eV lower.", "As a test of the program alone, VASP made r²SCAN+rVV10 single points on the same structures for 1099 steps of smaller fragments without spin. Its barriers differed from our DFT code's by a mean 0.004 eV (0.6% of their mean size), and by at most 0.03."], "outcome": "On the lowest proposed path DFT couldn't converge this step's saddle, so the barrier is only an estimate, which may be too high or too low. The top is no stationary point: DFT relaxed it with its reacting coordinates held where PET-MAD's path was highest, and with springs on any other bond within the adsorbate that was about to part. ", "reaction_energy_eV": {"rev-vdW-DF2": -3.43, "r²SCAN+rVV10": -3.65, "optB88-vdW": -3.37, "RPBE": -2.7, "range": "0.95 eV, 29% of their mean size (0.28 eV without RPBE)", "signs": "agree"}, "in_rev-vdW-DF2": {"apart": {"Ir(EtCp)(chd)*": "C to 1 Ir (×2)", "H*": "H to 2 Ir", "Ir(chd)*": "Ir to 4 Ir", "EtCpH*": "C to 1 Ir (×4)"}, "at_the_top": {"bonds_to_the_slab_Å": {"C9–Ir(s)": [2.21], "C10–Ir(s)": [2.25], "C12–Ir(s)": [2.11], "C14–Ir(s)": [2.14], "C16–Ir(s)": [2.14], "H32–Ir(s)": [1.8, 1.81]}, "own_bonds_Å": {"C2–C6": 1.52, "C6–C9": 1.52, "C9–C10": 1.45, "C10–C12": 1.48, "Ir1–C14": 2.31, "C12–C14": 1.51, "Ir1–H15": 1.92, "C14–H15": 1.17, "Ir1–C16": 2.31, "C9–C16": 1.5, "C14–C16": 1.52, "C16–H17": 1.15, "Ir1–C18": 2.1, "Ir1–C20": 2.11, "C18–C20": 1.44, "Ir1–C22": 2.1, "C20–C22": 1.45, "C22–C24": 1.51, "C24–C27": 1.54, "Ir1–C30": 2.14, "C18–C30": 1.43, "C27–C30": 1.52}, "bader_charge_e": 0.0, "bader_charges_e": {"Ir1": 0.43, "C2": 0.01, "C6": 0.06, "C9": -0.07, "C10": -0.09, "C12": -0.09, "C14": -0.2, "C16": -0.25, "C18": -0.09, "C20": -0.09, "C22": -0.03, "C24": 0.05, "C27": 0.06, "C30": -0.07}, "work_function_eV": {"clean": 5.81, "with_it": 4.09}, "d_band_centre_of_the_bonded_atoms_when_clean_eV": -2.03, "largest_move_of_a_slab_atom_Å": 0.18, "wavenumbers_cm-1": "22 30 45 56 60 73 82 120 125 135 152 190 240 242 254 324 382 397 421 433 443 491 509 551 567 581 601 611 644 702 721 741 775 784 816 822 828 831 846 859 864 878 900 908 933 942 955 992 1000 1005 1020 1027 1042 1049 1083 1095 1124 1152 1171 1190 1218 1223 1236 1242 1249 1300 1307 1322 1339 1343 1382 1392 1395 1403 1407 1412 1431 1432 1447 2371 2538 2774 2857 2916 2927 2951 2968 2969 2986 3015 3026 3035 3044 3074 3100 3101"}}, "notes": ["Ir(EtCp)(chd)* is taken as it lands from the gas, with no full bond from its Ir to the slab. A form with one may be much lower, and may be the one in which it lands on another face.", "Whatever has over nine atoms other than H is in a wider cell than the rest. Each energy is taken against its own cell's clean slab."], "run_times": ["a search for a fragment's poses with the learned potential PET-MAD (156 atoms): 2,145 s on 16 vCPUs (AMD EPYC).", "a search for a step's saddles with the learned potential PET-MAD (157 atoms): 9,249 s on 16 vCPUs (AMD EPYC).", "rev-vdW-DF2 search for a saddle and its ends in our DFT code, with the learned potential PET-MAD choosing the steps (157 atoms): 33,502 s on 16 vCPUs (Intel Xeon).", "rev-vdW-DF2 relaxation of a slab in our DFT code (125 atoms): 186 s on 16 vCPUs (Intel Xeon).", "a run of our DFT code that needed more memory, 2 runs (125 to 157 atoms): 231 to 368 s each on 16 vCPUs (AMD EPYC, Intel Xeon).", "rev-vdW-DF2 single point on a slab in our DFT code, with a search for lower electronic states, 2 runs (125 to 157 atoms): 596 to 959 s each on 32 vCPUs (AMD EPYC).", "r²SCAN+rVV10 single point on a slab in our DFT code, with a search for lower electronic states, 2 runs (125 to 157 atoms): 683 to 1,051 s each on 16 vCPUs (AMD EPYC, Intel Xeon).", "optB88-vdW single point on a slab in our DFT code, with a search for lower electronic states, 2 runs (125 to 157 atoms): 213 to 283 s each on 16 vCPUs (AMD EPYC).", "RPBE single point on a slab in our DFT code, with a search for lower electronic states, 2 runs (125 to 157 atoms): 152 to 317 s each on 16 vCPUs (AMD EPYC, Intel Xeon).", "rev-vdW-DF2 single point on a slab in our DFT code, with a search for lower electronic states (125 atoms): 294 s on 16 vCPUs (Intel Xeon).", "searches for saddles and their ends with a learned potential, and not DFT (157 atoms): 26 s on one shared H100.", "rev-vdW-DF2 force constants of an adsorbate by finite differences in our DFT code, 6 runs (157 atoms): 1,449 to 4,454 s each on 16 vCPUs (AMD EPYC, Intel Xeon)."]}